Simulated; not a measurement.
{"material": "amorphous SiO₂/largely crystalline HfO₂ with an oxide layer of 75% Y and 25% Nb", "family": "dipole layers between amorphous silica and largely crystalline hafnia", "design": {"dopant": "Nb", "codopant": "Y", "share": 75}, "added_cations_1e14_per_cm2": {"Nb": 1.81, "Y": 5.44}, "method": "Learned potentials made this structure. NEP89 quenched the two films, and PET-MAD relaxed them, and then, with every mass set to 25 u, melted the middle of the stack at 5000 K, held it at 3200 K for 4.5 ps, cooled it to 1400 K in 9 ps and then to 100 K, and relaxed it. r²SCAN at 500 eV (PAW, Γ point, dipole correction) then relaxed it for up to 12 steps, towards 0.12 eV/Å. Atoms tagged 0 stayed where the potentials put them, and those tagged 2 moved as one body. The undoped stacks' and crystalline oxides' values were calculated beforehand in the DFT code, with the same PAW files. A threshold shift is the vacuum step of a blank, which is the same stack with a layer of HfO₂, less this stack's.", "check_against_measurements": "This method missed its check: for six elements, differences between mean shifts were 0.32 V off, where 0.25 was allowed and predicting no change gives 0.44. That supports a large change's direction, and not its size. The other quantities are unchecked. No measured shift was compared for Nb. Measured with Y alone, in other stacks: −0.14 V for 0.1 nm of its oxide, and −0.22 V for 0.7 nm (Zheng et al., IEEE Transactions on Electron Devices, 2022).", "limits": "There is no silicon channel, gate metal or fixed charge, and the layer was put at the interface by hand. The potentials have no explicit long-range electrostatics. PET-MAD's energies favour large dipoles more than r²SCAN's do, so it probably exaggerates differences between layers. The slab's free faces can set its gap. The melt's height is fixed by an assumed volume for each oxide, which the added thickness mostly repeats.", "note": "This is one small glass. Its step scatters from glass to glass by 0.6 to 1.2 V, depending on the layer, so only the mean of many is a prediction. A state's shares are as the DFT code divides it among the atoms, and another division would give other shares.", "zero_of_the_shifts": "The blank only adds HfO₂ to HfO₂, which should shift nothing, yet its vacuum step lies 0.26 ± 0.05 V from that of the stack with no layer, for an unknown cause. So the zero of these shifts is unsure by about that much, and those from the blank were mostly more negative than the measured ones.", "threshold_shift_of_all_cells_V": {"mean": -0.374, "standard_error": 0.071, "cells": 128, "mean_from_the_stack_with_no_layer": -0.109}, "r2SCAN": {"vacuum_step_hafnia_less_silica_eV": -0.65, "slab_gap_eV": 3.882, "highest_filled_state_shares": {"O": 0.95, "Si": 0.0, "Hf": 0.02, "Y": 0.03, "Nb": 0.0}, "lowest_empty_state_shares": {"O": 0.36, "Si": 0.0, "Hf": 0.14, "Y": 0.11, "Nb": 0.4}, "threshold_shift_V": -0.405, "largest_force_left_eV_per_angstrom": 0.067, "dopants": {"Nb": {"effective_coordination_number": 5.07, "oxygen_bond_angstrom": 1.948, "share_of_its_oxygens_on_Si": 0.0, "share_of_its_oxygens_on_Hf": 0.82}, "Y": {"effective_coordination_number": 5.26, "oxygen_bond_angstrom": 2.265, "share_of_its_oxygens_on_Si": 0.28, "share_of_its_oxygens_on_Hf": 0.72}}, "Si_O_Si_bridges": 45, "oxygens_on_one_Si": 6, "O_O_bonds": 0}, "structure_from_the_learned_potentials": {"cell_angstrom": [10.5, 10.5, 29.0], "elements": "O Si O O O Si Si Si Si O O Si O O Si O O Si O O O Si O O O O O Si Si Si O O O O O Si O Si O Si O O O Si Si O O O Si Si O O Si O Si O O O O O O Si O O Si O O O O O O Si Hf O O Hf O Hf O Hf O O Hf O Hf O O O O O Hf Hf Hf O O Hf O O O Hf O Hf O Hf O O O O Hf Hf Hf Hf O Hf O O O Hf O O O O O Hf O Hf O O O O Hf O O O O Hf O O O O O Hf O O Y O O O Y Y O Y O O O Y O Nb O O O O Y O O Nb", "tags": "0001011010000111101011011110001101000101110000011001111010000110010101112222112111222211111122212211222211112211122221122121221111122111212222111111111111111111111111", "positions_angstrom": [[9.705, 2.914, 5.106], [5.353, 4.503, 6.517], [2.316, 9.972, 5.631], [6.103, 3.706, 10.396], [0.91, 6.389, 7.447], [8.915, 5.764, 11.963], [5.448, 0.175, 11.654], [0.956, 6.766, 5.848], [3.569, 7.072, 12.04], [6.154, 0.969, 7.713], [7.594, 1.298, 5.544], [10.492, 2.656, 8.257], [0.578, 3.699, 7.161], [7.705, 8.47, 10.417], [4.789, 2.767, 10.592], [1.49, 7.452, 9.69], [2.367, 9.939, 9.878], [9.18, 1.547, 5.883], [5.243, 10.234, 10.068], [6.654, 5.392, 6.138], [1.025, 3.681, 11.606], [2.485, 8.451, 10.467], [1.204, 1.643, 8.634], [2.375, 8.304, 12.169], [1.246, 0.344, 12.442], [5.219, 1.769, 11.766], [8.974, 4.082, 11.971], [7.882, 5.614, 7.143], [3.874, 9.891, 6.168], [2.011, 6.292, 8.632], [0.868, 8.859, 14.856], [6.365, 6.286, 9.743], [5.508, 2.968, 6.0], [2.593, 5.758, 12.073], [10.183, 0.298, 5.533], [0.75, 9.684, 6.096], [4.953, 0.424, 5.465], [7.776, 7.093, 9.542], [9.308, 1.839, 7.481], [2.279, 4.516, 11.066], [10.384, 10.422, 10.098], [3.576, 3.613, 11.149], [0.666, 5.363, 5.024], [6.073, 1.426, 6.147], [3.725, 6.947, 6.33], [9.153, 5.271, 6.299], [5.13, 4.514, 8.138], [2.09, 4.943, 9.5], [10.05, 3.141, 11.22], [10.303, 4.247, 5.84], [4.221, 5.457, 5.872], [9.906, 3.268, 9.617], [1.086, 0.067, 9.043], [9.406, 9.556, 12.276], [6.311, 4.76, 9.214], [3.804, 10.355, 7.732], [9.647, 1.706, 11.807], [2.442, 7.147, 5.394], [4.506, 8.368, 6.093], [0.769, 9.697, 7.73], [0.193, 8.203, 5.631], [7.898, 9.083, 11.938], [7.029, 10.47, 11.985], [7.91, 7.113, 7.794], [4.909, 0.551, 8.682], [3.91, 7.614, 10.525], [7.689, 4.542, 8.364], [4.345, 1.972, 9.258], [3.37, 6.848, 7.926], [4.672, 10.056, 12.931], [8.918, 6.256, 10.38], [10.353, 0.238, 11.704], [0.882, 6.581, 23.537], [0.873, 2.579, 21.969], [0.881, 5.104, 22.153], [4.379, 1.327, 23.549], [5.318, 8.78, 18.083], [0.937, 8.187, 19.57], [2.631, 5.431, 23.969], [3.405, 1.074, 16.714], [3.088, 6.796, 15.407], [10.296, 6.48, 16.214], [6.129, 3.99, 22.443], [6.131, 0.179, 23.976], [0.878, 1.324, 23.549], [7.877, 10.358, 22.155], [5.149, 6.042, 16.94], [6.051, 1.509, 20.145], [0.714, 6.246, 19.489], [8.022, 0.91, 18.685], [6.078, 0.098, 18.686], [4.369, 2.689, 19.722], [7.88, 6.58, 23.54], [4.376, 7.828, 21.962], [0.879, 10.359, 22.148], [0.799, 2.852, 16.201], [2.628, 2.621, 23.924], [7.875, 2.58, 21.964], [8.003, 6.064, 18.327], [9.038, 5.194, 16.785], [6.132, 7.87, 23.917], [7.879, 1.329, 23.548], [4.38, 10.355, 22.16], [2.629, 3.989, 22.448], [9.537, 3.713, 20.295], [3.142, 7.479, 18.245], [9.223, 3.382, 15.625], [8.722, 10.012, 15.788], [6.129, 9.242, 22.445], [9.628, 9.245, 22.434], [6.15, 5.095, 18.396], [8.13, 1.666, 16.605], [7.721, 5.571, 15.343], [4.38, 6.575, 23.544], [2.623, 7.873, 23.914], [9.622, 2.625, 23.925], [7.875, 7.83, 21.954], [0.806, 4.323, 19.565], [4.689, 3.706, 18.05], [9.63, 5.435, 23.967], [4.379, 5.104, 22.154], [2.259, 2.542, 17.508], [9.63, 7.876, 23.904], [6.353, 6.616, 14.166], [4.376, 2.576, 21.964], [2.628, 9.241, 22.44], [0.533, 9.115, 17.774], [4.184, 2.201, 15.435], [9.654, 8.787, 20.23], [2.639, 8.982, 20.324], [7.787, 2.576, 19.813], [9.631, 0.181, 23.965], [6.13, 5.429, 23.968], [1.58, 0.842, 15.538], [2.652, 3.767, 20.256], [4.412, 8.014, 19.748], [2.625, 0.178, 23.968], [6.173, 3.925, 20.219], [7.879, 5.108, 22.152], [0.882, 7.83, 21.951], [6.126, 2.621, 23.918], [9.628, 3.992, 22.448], [6.171, 9.168, 20.31], [10.108, 6.31, 12.843], [2.545, 9.982, 13.836], [3.591, 9.611, 15.981], [6.292, 0.543, 16.755], [4.713, 7.058, 13.073], [0.991, 6.454, 14.522], [6.553, 10.091, 14.66], [0.116, 4.07, 17.742], [7.794, 7.671, 19.802], [7.441, 5.788, 12.635], [5.734, 6.511, 19.758], [1.721, 4.285, 15.15], [3.937, 4.363, 15.787], [5.79, 8.13, 15.451], [4.143, 7.794, 16.569], [5.529, 4.702, 14.333], [7.579, 3.414, 17.881], [7.343, 8.336, 13.263], [10.093, 1.276, 16.94], [7.516, 3.743, 13.975], [7.351, 1.715, 14.72], [4.167, 0.931, 18.65], [0.061, 9.944, 16.182]]}, "structure_after_r2SCAN": {"cell_angstrom": [10.5, 10.5, 29.0], "elements": "O Si O O O Si Si Si Si O O Si O O Si O O Si O O O Si O O O O O Si Si Si O O O O O Si O Si O Si O O O Si Si O O O Si Si O O Si O Si O O O O O O Si O O Si O O O O O O Si Hf O O Hf O Hf O Hf O O Hf O Hf O O O O O Hf Hf Hf O O Hf O O O Hf O Hf O Hf O O O O Hf Hf Hf Hf O Hf O O O Hf O O O O O Hf O Hf O O O O Hf O O O O Hf O O O O O Hf O O Y O O O Y Y O Y O O O Y O Nb O O O O Y O O Nb", "tags": "0001011010000111101011011110001101000101110000011001111010000110010101112222112111222211111122212211222211112211122221122121221111122111212222111111111111111111111111", "positions_angstrom": [[9.705, 2.914, 5.106], [5.353, 4.503, 6.517], [2.316, 9.972, 5.631], [6.12, 3.704, 10.389], [0.91, 6.389, 7.447], [8.919, 5.78, 11.834], [5.465, 0.149, 11.595], [0.956, 6.766, 5.848], [3.565, 7.062, 11.962], [6.154, 0.969, 7.713], [7.594, 1.298, 5.544], [10.492, 2.656, 8.257], [0.578, 3.699, 7.161], [7.737, 8.468, 10.377], [4.81, 2.762, 10.588], [1.444, 7.452, 9.659], [2.343, 9.94, 9.857], [9.18, 1.547, 5.883], [5.255, 10.201, 10.026], [6.654, 5.392, 6.138], [1.056, 3.625, 11.578], [2.451, 8.444, 10.418], [1.204, 1.643, 8.634], [2.36, 8.28, 12.105], [1.258, 0.387, 12.285], [5.263, 1.746, 11.732], [9.01, 4.108, 11.914], [7.882, 5.614, 7.143], [3.874, 9.891, 6.168], [2.011, 6.292, 8.632], [0.796, 8.877, 14.646], [6.357, 6.299, 9.719], [5.508, 2.968, 6.0], [2.579, 5.755, 12.033], [10.183, 0.298, 5.533], [0.75, 9.684, 6.096], [4.953, 0.424, 5.465], [7.772, 7.099, 9.501], [9.308, 1.839, 7.481], [2.294, 4.494, 11.05], [10.322, 10.443, 10.037], [3.608, 3.618, 11.152], [0.666, 5.363, 5.024], [6.073, 1.426, 6.147], [3.725, 6.947, 6.33], [9.153, 5.271, 6.299], [5.13, 4.514, 8.138], [2.101, 4.935, 9.489], [10.066, 3.134, 11.197], [10.303, 4.247, 5.84], [4.221, 5.457, 5.872], [9.907, 3.282, 9.601], [1.066, 0.072, 9.035], [9.417, 9.568, 12.238], [6.313, 4.767, 9.211], [3.804, 10.355, 7.732], [9.611, 1.717, 11.787], [2.442, 7.147, 5.394], [4.506, 8.368, 6.093], [0.769, 9.697, 7.73], [0.193, 8.203, 5.631], [7.922, 9.068, 11.899], [7.039, 10.448, 11.936], [7.91, 7.113, 7.794], [4.909, 0.551, 8.682], [3.868, 7.606, 10.439], [7.689, 4.542, 8.364], [4.344, 1.966, 9.261], [3.37, 6.848, 7.926], [4.655, 10.003, 12.819], [8.932, 6.223, 10.248], [10.328, 0.256, 11.642], [0.808, 6.568, 23.219], [0.799, 2.565, 21.651], [0.807, 5.091, 21.835], [4.306, 1.314, 23.231], [5.209, 8.785, 17.803], [0.854, 8.147, 19.32], [2.557, 5.417, 23.651], [3.424, 1.068, 16.447], [3.044, 6.894, 15.052], [10.219, 6.458, 16.0], [6.055, 3.977, 22.125], [6.057, 0.165, 23.657], [0.804, 1.31, 23.23], [7.803, 10.344, 21.836], [5.063, 5.973, 16.597], [5.982, 1.511, 19.866], [0.609, 6.214, 19.19], [7.949, 0.88, 18.42], [5.995, 0.088, 18.443], [4.302, 2.676, 19.413], [7.806, 6.566, 23.221], [4.302, 7.814, 21.643], [0.806, 10.346, 21.829], [0.782, 2.821, 15.924], [2.554, 2.607, 23.605], [7.801, 2.567, 21.645], [7.942, 6.022, 18.041], [9.018, 5.115, 16.564], [6.058, 7.857, 23.599], [7.805, 1.315, 23.229], [4.306, 10.342, 21.842], [2.556, 3.975, 22.129], [9.454, 3.704, 19.988], [3.104, 7.379, 17.953], [9.213, 3.314, 15.366], [8.63, 10.007, 15.658], [6.055, 9.228, 22.127], [9.555, 9.231, 22.115], [6.097, 5.058, 18.063], [8.101, 1.633, 16.364], [7.653, 5.437, 15.164], [4.306, 6.561, 23.226], [2.549, 7.86, 23.596], [9.548, 2.611, 23.607], [7.801, 7.816, 21.636], [0.745, 4.297, 19.304], [4.712, 3.598, 17.695], [9.557, 5.422, 23.649], [4.305, 5.09, 21.836], [2.286, 2.57, 17.196], [9.556, 7.862, 23.586], [6.362, 6.562, 14.03], [4.302, 2.563, 21.646], [2.554, 9.228, 22.121], [0.509, 9.096, 17.538], [4.102, 2.128, 15.049], [9.569, 8.772, 19.93], [2.569, 8.95, 20.012], [7.721, 2.561, 19.525], [9.557, 0.167, 23.647], [6.056, 5.415, 23.649], [1.548, 0.808, 15.349], [2.609, 3.782, 19.943], [4.339, 7.972, 19.454], [2.551, 0.165, 23.65], [6.108, 3.924, 19.9], [7.805, 5.094, 21.834], [0.808, 7.816, 21.632], [6.052, 2.608, 23.6], [9.554, 3.979, 22.13], [6.104, 9.128, 20.008], [10.114, 6.387, 12.651], [2.52, 9.979, 13.7], [3.597, 9.608, 15.725], [6.142, 0.6, 16.524], [4.783, 7.049, 12.891], [0.954, 6.484, 14.339], [6.451, 10.07, 14.521], [0.111, 4.019, 17.474], [7.731, 7.634, 19.49], [7.441, 5.808, 12.465], [5.664, 6.482, 19.405], [1.679, 4.287, 14.884], [3.888, 4.272, 15.455], [5.795, 8.084, 15.296], [4.103, 7.764, 16.306], [5.498, 4.639, 14.046], [7.571, 3.393, 17.597], [7.37, 8.306, 13.201], [10.069, 1.268, 16.722], [7.45, 3.664, 13.733], [7.311, 1.665, 14.502], [4.074, 0.895, 18.42], [-0.003, 9.942, 15.984]]}, "run_times": ["melt and quench of 2 cells with the learned potential PET-MAD, 64 runs (166 atoms): 2,129 to 5,341 s each on 4 vCPUs (AMD EPYC, Intel Xeon).", "r²SCAN relaxation, 128 runs (166 atoms): 112 to 781 s each on 16 vCPUs (AMD EPYC, Intel Xeon).", "HSE06 single point, 4 runs (166 atoms): 390 to 720 s each on 16 vCPUs (AMD EPYC, Intel Xeon)."]}